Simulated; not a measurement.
{"formula": "NbRuB", "space_group": "Pmma", "property": "vacancy", "of": {"defect": "Nb vacancy", "site": ["Nb", "4i", 0.0439, 0, 0.7771], "charge": 0}, "method": {"name": "r²SCAN supercell, relaxed in a fixed cell", "program": "dft", "known_error": "In 25 pure metals the vacancy's energy was 0.3 eV from the measured one on average and up to 1.1 eV off; no alloy or metallic compound was checked, and of magnetic compounds only two oxides, whose O vacancies were 0.3 and 0.9 eV too high."}, "notes": ["It is in a supercell of 108 atoms that repeats every 11.4 Å.", "In the compound the chemical potential of Nb is at most its element's, and wherever it is lower, the vacancy costs less by as much.", "An element's sites are numbered in the order in which the structure lists them."], "caution": "The crystal's structure or ground state is in some doubt; see the notes after the results.", "values": {"formation_energy_with_its_atom_put_in_its_element_eV": 3.07, "the_same_with_no_atom_moved_eV": 3.44, "element_as": "bcc Nb (space group Im-3m)", "change_of_net_moment_muB": 0.0}, "structure": {"cell": {"a": 10.908, "b": 3.149, "c": 6.369}, "sites": [["Nb", "2e", 0.25, 0, 0.1434], ["Nb", "4i", 0.0439, 0, 0.7771], ["Ru", "2f", 0.25, 0.5, 0.7966], ["Ru", "4j", 0.1254, 0.5, 0.4273], ["B", "2e", 0.25, 0, 0.5491], ["B", "4j", 0.0826, 0.5, 0.0493]], "relaxed_in": "r²SCAN", "starting_structure": "a calculated one from the Materials Project"}, "ground_state": {"method": "r²SCAN", "program": "dft", "energy_above_hull_meV_per_atom": 9, "magnetic_order": "none"}, "notes_on_the_results": {"notes": ["Of the sites that DFT relaxed, the cheapest is Nb2.", "Relaxing moves the nearest atoms: 5 B by 0.07 Å inwards on average; 4 Ru by 0.04 Å inwards on average.", "A learned potential (PET-OMat) gave DFT its first guesses, and found no other low minimum by pushing the atoms around this vacancy. Also relaxed: Nb1, 0.16 eV higher (its largest move is B's 0.15 Å). That comparison is only on the relaxation's coarser k-points.", "The remaining notes are on the crystal's structure and ground state.", "Learned potentials relaxed some other structures of this formula and put them higher, and DFT didn't calculate them, so one may still be lower."]}, "run_times": {"this_property": ["The learned potential PET-OMat, relaxations of a supercell with a vacancy (107 atoms, 2 defect positions): 54 s on 16 vCPUs (AMD EPYC).", "r²SCAN relaxation in a fixed cell, 3 runs (16 k-points): from 52 s (107 atoms, 6 steps) to 2.0 min (107 atoms, 10 steps) on 16 vCPUs (AMD EPYC), summing to 4.2 min.", "r²SCAN single point, 8 runs: from 12 s (18 atoms, 750 k-points) to 9.2 min (107 atoms, 5×5×5 k-mesh) on 16 vCPUs, summing to 23 min.", "r²SCAN single point (18 atoms, 96 k-points): 19 s on 4 vCPUs (Intel Xeon).", "Together these used 7.6 vCPU-hours.", "Its runs, timed or not, include those on the perfect crystal, but not any shared ones behind its element's energy."]}}